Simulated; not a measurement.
{"material": "Two layers of α-In₂Se₃ (fourfold side down), antiparallel", "series": ["One layer on α-In₂Se₃ (fourfold side down), antiparallel, on a common lattice: the upper layer changes", "α-In₂Se₃ (fourfold side down) on one layer, antiparallel, on a common lattice: the lower layer changes"], "method": "Plane-wave PAW DFT in VASP, with static nuclei and a dipole correction, for a free-standing stack. It's relaxed in r²SCAN+rVV10 at 380 eV and 9×9 k-points, and again in each of rev-vdW-DF2, optB86b-vdW and LDA, on that method's own lattice. The lattice is the lone layer's. HSE06-D3(BJ) gives single points on the r²SCAN+rVV10 structures, at 350 eV and 6×6 k-points. Levels are generalised Kohn–Sham ones, on the mesh and the lines of symmetry, or for HSE06 on its mesh and at the main method's edges and valleys. Spin–orbit coupling is left out unless it's named, and starts with spin were tried in r²SCAN+rVV10. Each layer's type of structure is assumed, and it may never have been made in that form. The whole upper layer is shifted along the cell's long diagonal, and at each shift only its mean place in the plane is held. Each stacking keeps its symmetry, which in the hollows is threefold. Barriers and stresses are read from a Fourier series through those energies and slopes. Real bilayers switch by moving their walls, so the barrier gives no coercive field. Where a gap is closed, or so small that the smearing lets charge cross it, those k-points are too few. So unless a doubt says otherwise, the levels there, and any step and moved electrons, are from single points with 30×30 k-points and a smearing of 0.01 eV. Two hollows whose steps are subtracted share those settings. A stacking's energy is also from those points if both it and the first hollow have one. The structures, modes, binding energies, sliding curves and barriers keep the usual settings. The FFT grids are set by hand, so that compared runs share them, and VASP warns wherever one is under its accurate size.", "definitions": "In the eclipsed stacking the facing anions lie over each other, and the hollow ones are a third and two thirds of the cell's long diagonal from it. A stacking's letters are its planes' sites from the bottom, with capitals for the anions and a space between layers. Two layers are parallel if the sites run the same way from the first plane of each to its second. The binding energy is against the layers alone on the same lattice, per area of one interface, and a spacing is between the facing planes of atoms. The potential's step is the electrostatic potential in the vacuum above less that below, and so is positive where the dipole points up. An electron's vacuum level is that much higher below than above. The polarisation is the dipole per area, which is ε₀ times the step. The moved electrons are those that cross the middle of a gap as the layers are put together.", "known_errors": ["Against measurements, r²SCAN+rVV10's mean absolute error, as a share of their mean, is 16% for the steps of BN's and four dichalcogenides' parallel stacks of 2 to 6 layers (chiefly Wang et al., arXiv:2108.07659, and Cao et al., arXiv:2407.20303; 14 values, mostly too low; 18% in changes between like cases, with 13 of 16 the right way; mark met); 2.8% for a BN bilayer's steps up to 1.7 GPa (arXiv:2609.30491; 5 values, mostly too high; 13% in changes between like cases, with 10 of 10 the right way; mark met); 6% for the splittings at K between the layers of WSe₂ (2 values; 36% in changes between like cases, with 1 of 1 the right way; mark met); 7% for bilayers' shear modes (10 values, mostly too low; 29% in changes between like cases, with 4 of 4 the right way; mark met); 6% for their breathing modes (7 values, mostly too low; 48% in changes between like cases, with 5 of 5 the right way; mark met); 51% for a shear wall's width in WS₂ (Weston et al., arXiv:1911.12664, who don't define it; 1 value, too high; mark missed); 0.3% for hexagonal layers' lattice constants, against their bulk crystals' (11 values, mostly too high; 2.2% in changes between like cases, with 53 of 53 the right way; mark met); 1.6% for the distances between layers' middles, against their bulk crystals' (13 values, mostly too high; 3.4% in changes between like cases, with 67 of 67 the right way; mark met). The marks are our own, and were set beforehand.", "Barriers and binding energies weren't checked against measurements. In an early sample of these bilayers, the bridge's energy differs from the RPA's by 6% (40 cases, and 30% at worst) in r²SCAN+rVV10, and by 77% (40 cases, mostly above, and 124% at worst) in HSE06-D3(BJ). Neither the RPA nor HSE06-D3(BJ) has its own spacings, on which that energy depends steeply.", "The LDA has no long-range dispersion. Its binding energies in an early sample of bilayers differ from r²SCAN+rVV10's by 34% (144 cases, mostly below, and 50% at worst).", "In an early sample, Quantum ESPRESSO differs from VASP by 7% (47 cases, mostly below, and at worst −9.9 against +1.9 mV) in the step, and 11% (56 cases, mostly below, and 18% at worst) in the bridge's energy. Each such percentage is the sum of the differences' sizes over the sum of the values'. A later case can differ by more than the sample's worst.", "A Janus layer's own step differs between the codes through Quantum ESPRESSO's potentials, which were made for PBE. In one MoSSe layer its step is 11% under VASP's with PseudoDojo's and 5% over with SG15's, while harder potentials move VASP's by under 2%.", "Band edges and gaps weren't checked against measurements. These methods' gaps, HSE06's included, are usually under a free layer's quasiparticle gap.", "Sliding needn't be the easiest way out of a hollow, since a layer of this type can also change into its β form. "], "doubts": ["Some of these results are doubtful; see the notes after them."], "layers_from_the_bottom": [{"layer": "α-In₂Se₃ (fourfold side down)", "structure": "of α-In₂Se₃'s type", "r²SCAN+rVV10": {"own_lattice_constant_A": 4.028, "strain_percent": 0.0, "size_of_its_own_step_V": 1.364}}], "symmetry": "The two hollow stackings aren't related by symmetry, so they can differ in energy, and their dipoles needn't be opposite.", "lattice_constant_A": {"r²SCAN+rVV10": 4.028, "rev-vdW-DF2": 4.057, "optB86b-vdW": 4.047, "LDA": 3.982}, "binding_energy_in_the_lower_hollow_meV_per_A2": {"r²SCAN+rVV10": 15.72, "LDA": 11.41}, "stackings": {"first hollow": {"sites": "AbBcA BaAcB", "spacing_A": {"r²SCAN+rVV10": 3.108, "optB86b-vdW": 2.982, "LDA": 2.85}, "potential's_step_mV": {"r²SCAN+rVV10": -2617.9, "optB86b-vdW": -2022.3, "LDA": -2177.7, "HSE06-D3(BJ)": -2770.3}, "upward_force_left_on_the_upper_layer_eV_per_A_per_cell": {"HSE06-D3(BJ)": -0.1}, "electrons_moved_up_1e12_per_cm2": {"r²SCAN+rVV10": [-3.31]}, "shear_mode_of_rigid_layers_per_cm": {"r²SCAN+rVV10": 11.9, "optB86b-vdW": 12.5, "LDA": 13.3}, "breathing_mode_of_rigid_layers_per_cm": {"r²SCAN+rVV10": 21.3, "optB86b-vdW": 21.9, "LDA": 23.2}, "note_on_the_edges": "In rev-vdW-DF2, rev-vdW-DF2 with spin–orbit coupling, optB86b-vdW and LDA the filled and empty bands cross or nearly touch, so there is little or no gap.", "gap_eV": {"r²SCAN+rVV10": -0.039, "HSE06": 0.201}, "valence_and_conduction_edges_against_the_vacuum_above_eV": {"r²SCAN+rVV10": [-6.707, -6.746], "HSE06": [-6.956, -6.755]}, "their_places": {"r²SCAN+rVV10": ["0.30 of the way from Γ to M, with 0% and 100% on the layers from the bottom", "Γ, with 92% and 8% on the layers from the bottom"], "HSE06": ["0.30 of the way from Γ to M, with 0% and 100% on the layers from the bottom", "Γ, with 94% and 6% on the layers from the bottom"]}}, "second hollow": {"sites": "AbBcA CbBaC", "energy_over_the_first_hollow_meV_per_cell": {"r²SCAN+rVV10": 0.18, "optB86b-vdW": -1.11, "LDA": -1.21, "HSE06-D3(BJ)": -0.98}, "spacing_A": {"r²SCAN+rVV10": 3.099, "optB86b-vdW": 2.97, "LDA": 2.832}, "potential's_step_mV": {"r²SCAN+rVV10": -2628.4, "optB86b-vdW": -2059.6, "LDA": -2219.6, "HSE06-D3(BJ)": -2779.4}, "upward_force_left_on_the_upper_layer_eV_per_A_per_cell": {"HSE06-D3(BJ)": -0.101}, "electrons_moved_up_1e12_per_cm2": {"r²SCAN+rVV10": [-2.35]}, "shear_mode_of_rigid_layers_per_cm": {"r²SCAN+rVV10": 12.1, "optB86b-vdW": 12.8, "LDA": 13.7}, "breathing_mode_of_rigid_layers_per_cm": {"r²SCAN+rVV10": 21.1, "optB86b-vdW": 21.8, "LDA": 23.2}, "note_on_the_edges": "In rev-vdW-DF2, rev-vdW-DF2 with spin–orbit coupling, optB86b-vdW and LDA the filled and empty bands cross or nearly touch, so there is little or no gap.", "gap_eV": {"r²SCAN+rVV10": -0.041, "HSE06": 0.201}, "valence_and_conduction_edges_against_the_vacuum_above_eV": {"r²SCAN+rVV10": [-6.705, -6.746], "HSE06": [-6.958, -6.757]}, "their_places": {"r²SCAN+rVV10": ["0.30 of the way from Γ to M, with 0% and 100% on the layers from the bottom", "Γ, with 92% and 8% on the layers from the bottom"], "HSE06": ["0.30 of the way from Γ to M, with 0% and 100% on the layers from the bottom", "Γ, with 94% and 6% on the layers from the bottom"]}}, "bridge": {"sites": "midway between the hollows", "energy_over_the_first_hollow_meV_per_cell": {"r²SCAN+rVV10": 20.81, "LDA": 22.42, "HSE06-D3(BJ)": 31.46}, "spacing_A": {"r²SCAN+rVV10": 3.245, "LDA": 2.994}, "potential's_step_mV": {"r²SCAN+rVV10": -2620.2, "LDA": -2182.2, "HSE06-D3(BJ)": -2772.4}, "upward_force_left_on_the_upper_layer_eV_per_A_per_cell": {"HSE06-D3(BJ)": -0.099}}, "eclipsed": {"sites": "AbBcA AcCbA", "energy_over_the_first_hollow_meV_per_cell": {"r²SCAN+rVV10": 94.98, "LDA": 92.28, "HSE06-D3(BJ)": 150.82}, "spacing_A": {"r²SCAN+rVV10": 3.893, "optB86b-vdW": 3.779, "LDA": 3.729}, "potential's_step_mV": {"r²SCAN+rVV10": -2612.4, "optB86b-vdW": -1997.2, "LDA": -2094.8, "HSE06-D3(BJ)": -2783.8}, "upward_force_left_on_the_upper_layer_eV_per_A_per_cell": {"HSE06-D3(BJ)": -0.083}}}, "sliding_between_the_hollows": {"change_in_the_step_from_the_first_to_the_second_mV": {"HSE06-D3(BJ)": -9.1}, "half_the_change_in_polarisation_pC_per_m": {"HSE06-D3(BJ)": 0.04}, "methods_agree_on_that_change's_sign": "too small to tell in some", "methods_agree_on_the_lower_hollow": "too small to tell in some", "barrier_from_the_lower_hollow_meV_per_cell": {"r²SCAN+rVV10": 20.86, "LDA": 23.95}, "barrier_from_the_lower_hollow_meV_per_A2": {"r²SCAN+rVV10": 1.485, "LDA": 1.745}, "barrier_from_the_higher_hollow_meV_per_cell": {"r²SCAN+rVV10": 20.72, "LDA": 22.55}, "largest_shear_stress_out_of_the_lower_hollow_MPa": {"r²SCAN+rVV10": 309.0, "LDA": 408.0}}, "r²SCAN+rVV10_along_the_long_diagonal": {"shift_from_the_eclipsed_stacking_A": [0.0, 1.163, 2.325, 2.907, 3.488, 4.069, 4.651, 5.813], "energy_meV_per_cell": [95.0, 51.49, 0.0, 10.11, 20.81, 11.32, 0.14, 55.66], "spacing_A": [3.893, 3.315, 3.108, 3.161, 3.245, 3.165, 3.099, 3.442], "potential's_step_mV": [-2612.4, -2547.6, -2617.9, -2609.4, -2620.2, -2621.3, -2628.4, -2590.7]}, "second_code": {"method": "rev-vdW-DF2 in Quantum ESPRESSO, with PseudoDojo's norm-conserving potentials at 90 Ry, on VASP's structures. ", "bridge's_energy_over_the_first_hollow_meV_per_cell": {"Quantum ESPRESSO": 18.95}}, "r²SCAN+rVV10_structure_in_the_first_hollow": {"cell_A": [[3.4881, -2.0138, 0.0], [3.4881, 2.0138, 0.0], [0.0, 0.0, 31.0]], "fractional_positions": {"Se": "0.0000 0.0000 0.2321; 0.3333 0.3333 0.3532; 0.0000 0.0000 0.4499; 0.3333 0.3333 0.5502; 0.0000 0.0000 0.6712; 0.3333 0.3333 0.7680", "In": "0.3333 0.3333 0.2722; 0.6667 0.6667 0.4074; 0.0000 0.0000 0.5902; 0.6667 0.6667 0.7255"}}, "notes_on_the_results": {"doubts": ["In r²SCAN+rVV10, rev-vdW-DF2, rev-vdW-DF2 with spin–orbit coupling, optB86b-vdW and LDA the gap in the first hollow is under 0.15 eV, or closed (bands that overlap can show as a negative gap, or as a small positive one). So small a gap is rough, since the k-mesh and the smearing can move it by a few hundredths of an eV or more.", "In r²SCAN+rVV10, rev-vdW-DF2, rev-vdW-DF2 with spin–orbit coupling, optB86b-vdW and LDA the gap in the second hollow is under 0.15 eV, or closed (bands that overlap can show as a negative gap, or as a small positive one). So small a gap is rough, since the k-mesh and the smearing can move it by a few hundredths of an eV or more.", "A layer's own planes slip into another stacking at these shifts from the eclipsed one, with these energies a cell over the first hollow: in rev-vdW-DF2 at 1.2 Å (−10 meV); in optB86b-vdW at 1.2 Å (−24 meV). Holding its mean place shears it, which can set that off. Those points are left out below, and where one lies between the hollows no barrier, stress or wall is given. In the hollows the layers may keep their form only by symmetry."]}, "run_times": ["rev-vdW-DF2 single point in Quantum ESPRESSO, 3 runs (10 atoms): 629 to 733 s each on 16 vCPUs (AMD EPYC)."]}